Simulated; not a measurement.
{"material": "RhBi on 6H-SiC(0001)", "family": "contacts to silicon carbide", "design": {"semiconductor": "6H-SiC", "face": "(0001)", "contact": "RhBi"}, "name": "RhBi on 6H-SiC(0001)", "semiconductor": "6H-SiC", "semiconductor_face": "(0001)", "contact": "RhBi", "contact_structure": "relaxed from COD 9008914", "contact_space_group": "P6_3/mmc", "spin": "none, so any magnetic order is left out", "terminating_element": null, "segregated_element": null, "method": "Periodic cells of alternating semiconductor and contact, each with two interfaces and its own orientation of the contact, which takes the strain. The learned potential PET-MAD chose each cell's endings and arrangement. Our DFT code then relaxed all but the semiconductor's middle in r²SCAN (PAW, 480 eV). A barrier joins r²SCAN's Fermi level to the bulk's HSE06 band edges through the electrostatic potential in that middle, with spin–orbit coupling in the valence edge. It is the named face's, and the interface energy is the mean of that face's and the opposite one's. The interface energy is against the bulk semiconductor and the strained contact, whose strain energy is the learned potential's, at the chemical potentials given, which are in the middle of any range that is left free, and against the pure element for any added atoms. That with no reservoir has each cell at the potentials that favour it least, of those that the two crystals allow. A relaxation has settled once its forces are under 0.12 eV/Å and the next step promises under 0.03 eV, or once they are under 0.35 eV/Å and two steps have gained under 0.03 eV.", "check_against_measurements": {"summary": "This method failed its comparison with measurements on such contacts. Against 8 published barriers of cleanly laid or reacted contacts on bare 6H-SiC, it was 0.39 eV off (root mean square), and 0.18 eV too high on average. Seven more, on oxygen-covered 3C-SiC, were 0.71 eV too low. Over all 15, the difference between two contacts was 0.51 eV off, which is worse than the 0.41 eV of predicting none, and had the right sign in only 12 of 23 pairs that differ by 0.2 eV or more. Most compounds, and interface energies, are unchecked. The calculated gaps are 0.11 to 0.14 eV under the measured ones in Hara's thesis (Kyoto University). So these values are this method's, and aren't known to be a real contact's.", "properties": {}}, "notes": ["with one cell, the barrier is that of the arrangement found, and another search could give a different one", "on this polar face the barrier is rough, as the potential's slope in the semiconductor's middle is followed in a straight line to the face", "every interface is clean and at 0 K; the search lets the outer 3 to 4 Å of each crystal mix, which for a reactive metal can take up most or all of the contact, as that may be only 11 Å thick", "the search is short and can miss the lowest arrangement, and the barriers have no image lowering or band bending", "the k-mesh is shifted to leave out the zone's centre, so states at a band's very edge aren't sampled; a negative barrier means that the Fermi level lies in the band, and its size is rough", "VASP supplied the band edges' small steps from the k-mesh to the true extrema, and the spin–orbit shift", "the search could add or remove outer atoms, so the element that meets the contact needn't be the one that usually ends this face"], "electron_barrier_eV": 1.04, "hole_barrier_eV": 1.87, "hse06_band_gap_eV": 2.91, "interface_energy_J_per_m2": 1.06, "interface_energy_with_no_reservoir_J_per_m2": 1.56, "values_are": "means over the cells", "cells_without_a_result": 0, "barrier_standard_error_eV": 0.27, "barrier_standard_error_is": "from the 0.27 eV by which such a contact's cells usually scatter", "chemical_potentials_against_the_elements_eV": {"Si": -0.36, "C": -0.36, "Rh": -0.19, "Bi": -0.19}, "cells": [{"contact_face": "(0001)", "contact_strains_percent": [-1.4, -1.4], "area_angstrom2": 57.4, "formula": "C56Bi20Rh26Si63", "electron_barrier_eV": 1.04, "hole_barrier_eV": 1.87, "interface_energy_J_per_m2": 1.06, "rough_electron_barrier_at_the_opposite_face_eV": 1.54, "k_mesh": [4, 4, 1], "largest_force_eV_per_angstrom": 0.111, "relaxation_settled": true, "thickest_mixed_layer_angstrom": 0.0, "contact_atoms": 46, "contact_atoms_over_3.6_angstrom_from_the_semiconductors": 29, "structure_from_the_learned_potential": {"lattice_angstrom": [[-1.538, 7.993, 0.0], [-6.153, -5.329, 0.0], [-2.316, -1.315, 38.157]], "species": ["Rh", "Rh", "Rh", "Rh", "Bi", "Bi", "Bi", "Bi", "Rh", "Rh", "Rh", "Rh", "Rh", "Si", "Si", "Si", "Si", "Si", "Si", "Si", "C", "C", "C", "C", "C", "C", "C", "Si", "Si", "Si", "Si", "Si", "Si", "Si", "C", "C", "C", "C", "C", "C", "C", "Si", "Si", "Si", "Si", "Si", "Si", "Si", "C", "C", "C", "C", "C", "C", "C", "Si", "Si", "Si", "Si", "Si", "Si", "Si", "C", "C", "C", "C", "C", "C", "C", "Si", "Si", "Si", "Si", "Si", "Si", "Si", "C", "C", "C", "C", "C", "C", "C", "Si", "Si", "Si", "Si", "Si", "Si", "Si", "C", "C", "C", "C", "C", "C", "C", "Si", "Si", "Si", "Si", "Si", "Si", "Si", "C", "C", "C", "C", "C", "C", "C", "Si", "Si", "Si", "Si", "Si", "Si", "Si", "C", "C", "C", "C", "C", "C", "C", "Si", "Si", "Si", "Si", "Si", "Si", "Si", "Rh", "Rh", "Rh", "Rh", "Rh", "Bi", "Bi", "Bi", "Bi", "Rh", "Rh", "Rh", "Rh", "Bi", "Bi", "Bi", "Bi", "Rh", "Rh", "Rh", "Rh", "Bi", "Bi", "Bi", "Bi", "Rh", "Rh", "Rh", "Rh", "Bi", "Bi", "Bi", "Bi"], "cartesian_positions_angstrom": [[-6.149, -1.792, -14.337], [-3.813, 4.752, -14.32], [-6.829, 2.278, -14.327], [-3.162, 0.89, -14.337], [-1.525, -0.913, -13.233], [-2.29, 3.016, -12.864], [-5.424, 0.448, -12.875], [-4.562, -3.525, -12.872], [-6.149, -1.785, -11.302], [-4.619, 2.664, -11.201], [-3.275, 5.258, -11.127], [-7.543, 2.523, -11.128], [-3.023, 0.212, -11.141], [-1.727, 4.042, -9.798], [-5.715, -3.527, -9.796], [-4.86, -0.521, -9.805], [-1.541, -0.895, -9.746], [-2.959, 1.993, -9.684], [-6.031, 1.56, -9.684], [-4.864, 4.437, -9.682], [-4.629, -0.882, -7.914], [-6.14, -3.546, -7.91], [-1.538, 4.425, -7.912], [-1.54, -0.89, -7.878], [-3.086, 1.772, -7.824], [-6.154, 1.784, -7.824], [-4.609, 4.435, -7.822], [-6.151, -5.314, -7.254], [-3.095, -0.006, -7.254], [-3.064, 5.316, -7.254], [-1.526, 2.657, -7.244], [-4.618, -2.65, -7.243], [-6.166, -0.01, -7.244], [-4.616, 2.663, -7.201], [-4.618, -2.656, -5.348], [-6.16, -0.006, -5.348], [-3.082, -0.008, -5.354], [-4.616, 2.664, -5.321], [-0.006, 0.007, -5.355], [-1.532, 2.661, -5.348], [-3.069, 5.329, -5.355], [-6.151, -3.55, -4.717], [-1.538, 4.437, -4.717], [-4.619, -0.887, -4.717], [-6.16, 1.775, -4.719], [-1.539, -0.888, -4.723], [-3.074, 1.772, -4.719], [-4.614, 4.447, -4.719], [-6.153, -3.553, -2.831], [-1.538, 4.441, -2.831], [-4.615, -0.888, -2.831], [-6.153, 1.776, -2.831], [-1.538, -0.888, -2.831], [-3.077, 1.776, -2.831], [-4.615, 4.441, -2.831], [-1.538, 0.888, -2.204], [-3.077, 3.553, -2.204], [-6.153, -1.776, -2.204], [-1.538, 6.217, -2.204], [-3.077, -1.776, -2.204], [-4.615, 0.888, -2.204], [-6.153, 3.553, -2.204], [-1.538, 0.888, -0.317], [-3.077, 3.553, -0.317], [-6.153, -1.776, -0.317], [-1.538, 6.217, -0.317], [-3.077, -1.776, -0.317], [-4.615, 0.888, -0.317], [-6.153, 3.553, -0.317], [-4.615, -2.664, 0.314], [-6.153, 0.0, 0.314], [-3.077, 0.0, 0.314], [-4.615, 2.664, 0.314], [0.0, 0.0, 0.314], [-1.538, 2.664, 0.314], [-3.077, 5.329, 0.314], [-4.615, -2.664, 2.206], [-6.153, 0.0, 2.206], [-3.077, 0.0, 2.206], [-4.615, 2.664, 2.206], [0.0, 0.0, 2.206], [-1.538, 2.664, 2.206], [-3.077, 5.329, 2.206], [-1.538, 0.888, 2.831], [-3.077, 3.553, 2.831], [-6.153, -1.776, 2.831], [-1.538, 6.217, 2.831], [-3.077, -1.776, 2.831], [-4.615, 0.888, 2.831], [-6.153, 3.553, 2.831], [-1.536, 0.885, 4.722], [-3.074, 3.557, 4.725], [-6.158, -1.775, 4.725], [-1.537, 6.214, 4.725], [-3.081, -1.775, 4.721], [-4.612, 0.892, 4.721], [-6.153, 3.553, 4.725], [-6.155, -3.552, 5.345], [-1.538, 4.442, 5.36], [-4.622, -0.884, 5.341], [-6.152, 1.775, 5.345], [-1.539, -0.896, 5.341], [-3.069, 1.781, 5.34], [-4.614, 4.443, 5.345], [-3.061, 1.785, 7.232], [-4.629, -0.876, 7.232], [-1.541, -0.904, 7.232], [-6.154, -3.552, 7.24], [-6.152, 1.778, 7.24], [-4.616, 4.444, 7.24], [-1.539, 4.442, 7.28], [-3.077, 0.002, 7.813], [-1.543, 7.99, 7.854], [-4.617, -2.656, 7.854], [-4.609, 2.665, 7.855], [-6.156, 0.02, 7.889], [-1.522, 2.658, 7.889], [-3.092, 5.32, 7.889], [-3.079, 0.002, 9.682], [-1.555, 7.986, 9.736], [-4.601, 2.658, 9.737], [-4.616, -2.645, 9.737], [-6.164, 0.039, 9.811], [-1.503, 2.654, 9.812], [-3.108, 5.303, 9.814], [-1.538, -0.87, 10.339], [-4.603, -0.894, 10.34], [-3.091, 1.771, 10.34], [-1.539, 4.442, 10.427], [-6.154, 1.892, 10.48], [-6.055, -3.608, 10.481], [-4.713, 4.387, 10.483], [-3.076, 0.001, 11.992], [-6.025, -0.034, 12.083], [-1.635, 2.573, 12.083], [-3.095, 5.473, 12.09], [-6.155, 3.553, 12.355], [-0.774, 0.269, 13.569], [-4.471, 1.852, 13.571], [-3.972, -2.138, 13.577], [-1.531, 4.431, 14.059], [-2.209, 2.081, 15.091], [-5.314, -0.296, 15.092], [-3.229, 6.187, 15.1], [-6.154, 3.556, 15.215], [-6.941, 1.365, 16.581], [-3.863, 3.947, 16.594], [-6.106, -2.667, 16.594], [-3.07, -0.008, 16.66], [-3.057, 6.189, 18.017], [-6.154, 3.539, 18.076], [-2.285, 2.23, 18.017], [-5.405, -0.435, 18.015], [-0.772, 0.436, 19.485], [-3.84, -2.223, 19.45], [-1.534, 4.433, 19.499], [-4.61, 1.766, 19.484], [-3.101, 6.213, 20.919], [-6.141, 3.57, 20.934], [-2.312, 2.212, 20.914], [-5.363, -0.475, 20.916], [-6.916, 1.322, 22.27], [-3.824, 3.988, 22.373], [-6.17, -2.689, 22.372], [-3.078, 0.016, 22.376]]}, "structure_relaxed_in_r2scan": {"lattice_angstrom": [[-1.538, 7.993, 0.0], [-6.153, -5.329, 0.0], [-2.332, -1.344, 38.132]], "species": ["Rh", "Rh", "Rh", "Rh", "Bi", "Bi", "Bi", "Bi", "Rh", "Rh", "Rh", "Rh", "Rh", "Si", "Si", "Si", "Si", "Si", "Si", "Si", "C", "C", "C", "C", "C", "C", "C", "Si", "Si", "Si", "Si", "Si", "Si", "Si", "C", "C", "C", "C", "C", "C", "C", "Si", "Si", "Si", "Si", "Si", "Si", "Si", "C", "C", "C", "C", "C", "C", "C", "Si", "Si", "Si", "Si", "Si", "Si", "Si", "C", "C", "C", "C", "C", "C", "C", "Si", "Si", "Si", "Si", "Si", "Si", "Si", "C", "C", "C", "C", "C", "C", "C", "Si", "Si", "Si", "Si", "Si", "Si", "Si", "C", "C", "C", "C", "C", "C", "C", "Si", "Si", "Si", "Si", "Si", "Si", "Si", "C", "C", "C", "C", "C", "C", "C", "Si", "Si", "Si", "Si", "Si", "Si", "Si", "C", "C", "C", "C", "C", "C", "C", "Si", "Si", "Si", "Si", "Si", "Si", "Si", "Rh", "Rh", "Rh", "Rh", "Rh", "Bi", "Bi", "Bi", "Bi", "Rh", "Rh", "Rh", "Rh", "Bi", "Bi", "Bi", "Bi", "Rh", "Rh", "Rh", "Rh", "Bi", "Bi", "Bi", "Bi", "Rh", "Rh", "Rh", "Rh", "Bi", "Bi", "Bi", "Bi"], "cartesian_positions_angstrom": [[-6.124, -1.77, -14.327], [-3.797, 4.74, -14.269], [-6.798, 2.311, -14.286], [-3.184, 0.896, -14.302], [-1.508, -0.899, -13.203], [-2.263, 3.016, -12.842], [-5.421, 0.44, -12.844], [-4.553, -3.487, -12.837], [-6.165, -1.772, -11.315], [-4.634, 2.652, -11.22], [-3.273, 5.208, -11.155], [-7.519, 2.584, -11.126], [-3.036, 0.214, -11.146], [-1.726, 4.03, -9.784], [-5.717, -3.489, -9.776], [-4.862, -0.526, -9.797], [-1.532, -0.908, -9.776], [-2.946, 1.986, -9.681], [-6.047, 1.546, -9.681], [-4.873, 4.449, -9.681], [-4.629, -0.883, -7.907], [-6.144, -3.544, -7.897], [-1.54, 4.423, -7.902], [-1.54, -0.895, -7.895], [-3.091, 1.772, -7.821], [-6.152, 1.783, -7.822], [-4.61, 4.426, -7.821], [-6.155, -5.316, -7.263], [-3.091, -0.01, -7.264], [-3.066, 5.316, -7.26], [-1.531, 2.658, -7.239], [-4.616, -2.654, -7.241], [-6.164, -0.01, -7.243], [-4.617, 2.66, -7.201], [-4.617, -2.658, -5.343], [-6.159, -0.007, -5.344], [-3.08, -0.01, -5.356], [-4.616, 2.663, -5.319], [-0.006, 0.006, -5.356], [-1.533, 2.661, -5.342], [-3.069, 5.328, -5.354], [-6.152, -3.552, -4.722], [-1.539, 4.437, -4.721], [-4.618, -0.888, -4.721], [-6.162, 1.774, -4.723], [-1.539, -0.889, -4.728], [-3.074, 1.769, -4.723], [-4.613, 4.446, -4.722], [-6.153, -3.553, -2.831], [-1.538, 4.441, -2.831], [-4.615, -0.888, -2.831], [-6.153, 1.776, -2.831], [-1.538, -0.888, -2.831], [-3.077, 1.776, -2.831], [-4.615, 4.441, -2.831], [-1.538, 0.888, -2.204], [-3.077, 3.553, -2.204], [-6.153, -1.776, -2.204], [-1.538, 6.217, -2.204], [-3.077, -1.776, -2.204], [-4.615, 0.888, -2.204], [-6.153, 3.553, -2.204], [-1.538, 0.888, -0.317], [-3.077, 3.553, -0.317], [-6.153, -1.776, -0.317], [-1.538, 6.217, -0.317], [-3.077, -1.776, -0.317], [-4.615, 0.888, -0.317], [-6.153, 3.553, -0.317], [-4.615, -2.664, 0.314], [-6.153, 0.0, 0.314], [-3.077, 0.0, 0.314], [-4.615, 2.664, 0.314], [0.0, 0.0, 0.314], [-1.538, 2.664, 0.314], [-3.077, 5.329, 0.314], [-4.615, -2.664, 2.206], [-6.153, 0.0, 2.206], [-3.077, 0.0, 2.206], [-4.615, 2.664, 2.206], [0.0, 0.0, 2.206], [-1.538, 2.664, 2.206], [-3.077, 5.329, 2.206], [-1.538, 0.888, 2.831], [-3.077, 3.553, 2.831], [-6.153, -1.776, 2.831], [-1.538, 6.217, 2.831], [-3.077, -1.776, 2.831], [-4.615, 0.888, 2.831], [-6.153, 3.553, 2.831], [-1.536, 0.885, 4.718], [-3.075, 3.557, 4.723], [-6.159, -1.775, 4.723], [-1.537, 6.213, 4.723], [-3.082, -1.776, 4.718], [-4.614, 0.894, 4.718], [-6.154, 3.554, 4.723], [-6.155, -3.552, 5.349], [-1.539, 4.441, 5.363], [-4.622, -0.882, 5.339], [-6.154, 1.777, 5.348], [-1.54, -0.896, 5.34], [-3.069, 1.78, 5.34], [-4.615, 4.442, 5.348], [-3.063, 1.783, 7.226], [-4.629, -0.876, 7.223], [-1.542, -0.903, 7.224], [-6.152, -3.552, 7.238], [-6.155, 1.781, 7.236], [-4.618, 4.441, 7.237], [-1.541, 4.441, 7.278], [-3.078, 0.001, 7.812], [-1.547, 7.992, 7.863], [-4.615, -2.654, 7.864], [-4.61, 2.662, 7.864], [-6.154, 0.022, 7.886], [-1.523, 2.653, 7.892], [-3.096, 5.322, 7.89], [-3.08, 0.0, 9.677], [-1.564, 7.993, 9.736], [-4.605, 2.65, 9.738], [-4.61, -2.642, 9.737], [-6.162, 0.034, 9.785], [-1.511, 2.65, 9.799], [-3.109, 5.309, 9.796], [-1.547, -0.874, 10.333], [-4.61, -0.888, 10.329], [-3.092, 1.765, 10.334], [-1.541, 4.44, 10.376], [-6.168, 1.902, 10.494], [-6.042, -3.604, 10.502], [-4.717, 4.374, 10.502], [-3.09, -0.005, 12.015], [-6.084, 0.024, 12.03], [-1.592, 2.566, 12.058], [-3.103, 5.414, 12.056], [-6.16, 3.558, 12.387], [-0.781, 0.311, 13.595], [-4.522, 1.811, 13.592], [-3.908, -2.162, 13.598], [-1.52, 4.426, 14.044], [-2.252, 2.085, 15.109], [-5.294, -0.348, 15.125], [-3.209, 6.19, 15.128], [-6.124, 3.566, 15.229], [-6.92, 1.35, 16.563], [-3.84, 3.956, 16.6], [-6.116, -2.665, 16.578], [-3.066, -0.006, 16.694], [-3.023, 6.187, 18.02], [-6.153, 3.528, 18.061], [-2.266, 2.252, 18.02], [-5.417, -0.412, 18.043], [-0.766, 0.441, 19.475], [-3.831, -2.224, 19.416], [-1.525, 4.438, 19.522], [-4.601, 1.779, 19.486], [-3.126, 6.22, 20.908], [-6.126, 3.589, 20.932], [-2.313, 2.2, 20.922], [-5.324, -0.496, 20.921], [-6.917, 1.32, 22.236], [-3.829, 3.985, 22.383], [-6.163, -2.7, 22.373], [-3.079, 0.004, 22.403]]}}], "notes_on_the_results": {"notes": ["the search could add or remove atoms at the chemical potentials given, as if from a reservoir, and the interface energy includes what that gained; had the two crystals been their only source, with pure elements left over, the same cells would give 1.56 J/m², or less if those elements reacted in turn"]}, "run_times": ["structure search with the learned potential PET-MAD (165 atoms): 903 s on 16 vCPUs (AMD EPYC).", "r²SCAN relaxation in our DFT code (165 atoms): 127 s on 16 vCPUs (Intel Xeon).", "r²SCAN single point in our DFT code (165 atoms): 1,135 s on 16 vCPUs (Intel Xeon)."]}